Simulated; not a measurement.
{"formula": "Na2RuOsO6", "space_group": "P2_1/c", "property": "orbital make-up of the electronic states", "method": {"name": "r²SCAN, with Löwdin's projections of the states", "program": "our DFT code", "known_error": "In our tests on 61 crystals, our DFT code and VASP agreed within 0.05 eV on a centre and 1 point on a share nine times in ten, but another choice of orbitals often changes a share by 10 to 60% of itself, and typically moves a centre by 0.1 eV, or by 0.3 for an early metal's d and 0.7 for a metal's p."}, "notes": ["Our DFT code projects the states on free atoms' orbitals, made orthogonal by Löwdin's method, and our own script averages over energy, so counts and shares are approximate.", "A shell's centre is the mean energy of the middle 80% of its filled states, over all its element's atoms, and its marks are the means around their 10% and 90% points. Its count includes its share of the bonds, so a formally empty shell has one too.", "What a shell has below the lowest energy that is counted, as in the 2s bands of N, O and F, is left out, so its count can be short.", "Energies are from the valence-band top, and states are counted down to −12 eV. A shell may have gaps between its marks, so its centre is a mean and needn't be a level. Weight in a distant band can pull a mark far out, and the centre too.", "The shares of the highest filled and the lowest empty state are means over any states that are degenerate with them. Those within 0.3 eV can differ, since a flatter band nearby can outweigh that state.", "The rest of the states lies in shells that aren't named, such as most elements' outer s, or in no orbital, as between the atoms. Most metals' empty p shells aren't projected on, so their neighbours' counts and shares take in part of that weight.", "These states are calculated without spin–orbit coupling, which would split Os 5d, and could mix or swap the make-up of the band edges.", "The remaining notes are on the crystal's structure and ground state.", "The magnetic orders were compared without spin–orbit coupling, which is strong on Ru and Os, and can change which is lowest.", "r²SCAN can choose the wrong magnetic order, or give one to a crystal that really has none."], "caution": "The crystal's structure or ground state is in some doubt; see the notes after the results.", "values": {"filled_shells": {"Ru 4d": {"electrons_per_atom": 5.7, "centre_eV": -4.68, "lower_mark_eV": -7.9, "upper_mark_eV": -0.9}, "Os 5d": {"electrons_per_atom": 5.2, "centre_eV": -5.32, "lower_mark_eV": -8.1, "upper_mark_eV": -0.5}, "O 2p": {"electrons_per_atom": 4.9, "centre_eV": -4.31, "lower_mark_eV": -7.5, "upper_mark_eV": -1.7}}, "shares_within_0.3_eV_of_the_valence_band_top_percent": {"O 2p": 49, "Os 5d": 38, "Ru 4d": 10, "the rest": 4}, "shares_within_0.3_eV_of_the_conduction_band_bottom_percent": {"Ru 4d": 51, "O 2p": 28, "Os 5d": 15, "the rest": 7}, "shares_of_the_highest_filled_state_percent": {"O 2p": 51, "Os 5d": 36, "Ru 4d": 11, "the rest": 2}, "shares_of_the_lowest_empty_state_percent": {"Ru 4d": 58, "O 2p": 18, "Os 5d": 15, "the rest": 9}}, "structure": {"cell": {"a": 5.294, "b": 5.363, "c": 9.208, "beta": 125.05}, "sites": [["Na", "4e", 0.2401, 0.0411, 0.7499], ["Ru", "2a", 0, 0, 0], ["Os", "2d", 0.5, 0, 0.5], ["O", "4e", 0.1655, 0.2062, 0.4577], ["O", "4e", 0.2545, 0.709, 0.4581], ["O", "4e", 0.3347, 0.013, 0.2516]], "relaxed_in": "r²SCAN", "starting_structure": "a calculated one from the Open Quantum Materials Database"}, "ground_state": {"method": "r²SCAN", "program": "our DFT code", "energy_above_hull_meV_per_atom": 7, "magnetic_order": "ferrimagnetic"}, "notes_on_the_results": {"notes": ["The remaining notes are on the crystal's structure and ground state.", "Without a U, the gap in r²SCAN of a compound with moments on an open d shell can be several times too narrow."]}, "run_times": {"this_property": ["Our DFT code, r²SCAN single point with density of states (20 atoms, 144 k-points, 968-point k-mesh for the density of states, spin-polarised): 1.8 min on 16 vCPUs (Intel Xeon)."]}}